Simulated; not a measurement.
{"title": "Electromigration: the electrons' wind on Au as it jumps into a vacancy of Au", "method": "Plane-wave PAW DFT, at 570 eV with a Fermi–Dirac smearing of 0.1 eV and no spin–orbit coupling, in a cell of 64 sites at the cold lattice. r²SCAN relaxed this named jump's ends, from shaken starts, and its path, by a nudged elastic band of five images, and searched its start and top for lower electronic states. Other routes through the crystal weren't searched here. On a spline through that band, and with no further relaxation, 11 images (half of them by symmetry) gave self-consistent Hamiltonians on 4×4×4 k-points, which the program projected on s, p and d orbitals on 2×2×2. The highest energy is that of a parabola through the top three. The wind is from our own script, and not from that program. It sets each Hamiltonian into the infinite crystal, solves for the scattered waves at the Fermi level (broadened by 0.06 eV) to all orders, fills them as a current would with one relaxation time for all, and sums their work on the atom and its yielding neighbours. Between images it interpolates the Hamiltonians by a cubic, and takes more points of that wherever the force peaks. PBEsol, RPBE and LAK take the same path, scaled to each one's own volume of the crystal, and start from the same spin state. This is a jump in the bulk, whereas atoms in a thin line mostly move along its boundaries and faces. LAK's energies aren't given.", "our tests": "From cells of 64 sites to ones of 108 or 125, r²SCAN's K changed by 1 to 11% for the own atoms of Al, Cu and Mo, by 9 µΩ·cm (over half of a value near zero) for Rh's, and by 40% for Ni in NiAl. From about 100 sites to twice as many, it changed by 7% for that jump and by 4% for one of Al in CuAl2. Twice as many images changed it by 2% or less for Mn in Cu and Nb in Al3Nb, by 3 and 12 µΩ·cm (17% and nearly all, of values near zero) for Ir in IrAl and Rh in RhSi, and by 6 to 48% for Co in Cu, Rh, Ir, W and Co2Si, whose electronic state seems to switch on the way. A band of 11 images changed it by at most 5% in five crooked jumps, and twice the broadening raised Mo's by 11%. On unrelaxed jumps in PBEsol, a rough second route through the program's own linear response gave the force at the top within about 15% in Cu and Al and 35% in Mo. The single relaxation time is untested, and matters most where electrons and holes nearly cancel.", "lab check": "This method missed its lab check. Against 14 firmly measured effective charges times resistivities, nearly all in noble or simple metals, the main method had the wrong sign in 1 (sodium, whose cold cell distorted), and erred by a factor of 1.7 on average, with a wrong sign counted as tenfold. Against 14 less certain ones it had the wrong sign in 4, and the factor was 3.3. In transition metals its sign was wrong in 3 of 4. Most measurements include the direct force, and laboratories differ severalfold. We found none for Ru, Mo, Rh, Ir, W or a compound.", "host": {"formula": "Au", "structure": "fcc", "space group": "Fm-3m (225)", "a, b and c in r²SCAN, Å": [4.124, 4.124, 4.124]}, "jump": {"sites": "from the Au site to another", "length, Å": 2.92, "in units of a, b and c": [0.0, 0.5, 0.5]}, "result": {"about": "K is the current's work over the whole jump, divided by the jump's length, the charge e and the current density. It's negative where the atom is pushed along the electrons' flow, towards the anode, and K over the metal's resistivity is the wind's part of this jump's effective charge Z*. The field's direct force isn't in it. An element's measured Z* combines all the jumps that carry it through the crystal, and a solute's also has the flow of vacancies around it.", "the wind's coefficient K, in µΩ·cm, for a current along the jump": {"r²SCAN": -75, "PBEsol": -67, "RPBE": -79, "LAK": -93}, "K with the Fermi level 0.05 eV lower and higher, in r²SCAN": [-74, -76], "direction": "As calculated, with the current along the jump, the wind pushes it along the electrons' flow in each method, and their range is 33% of their mean.", "the size of its mean force at 10 MA/cm², in r²SCAN, eV/µm": 0.075, "the highest energy over the start, with no current, eV": {"r²SCAN": 0.52, "PBEsol": 0.67, "RPBE": 0.47}, "rates": {"about": "The common logarithm of (kT/h) exp(−E/kT), per second, for this jump once the vacancy is there, with the highest energy as E. The prefactor is assumed, so it may be a power of ten or two off. In our tests, larger cells changed such barriers by up to 7%, or by up to about 2.5 powers of ten at 105 °C.", "105 °C": {"r²SCAN": 6.0, "PBEsol": 4.0, "RPBE": 6.6}, "400 °C": {"r²SCAN": 9.3, "PBEsol": 8.1, "RPBE": 9.6}}}, "along the path, in r²SCAN": {"the atom's progress along the jump at each image, Å": [0.07, 0.29, 0.55, 0.84, 1.15, 1.46, 1.77, 2.07, 2.37, 2.63, 2.85], "energy at each image, eV": [0.0, 0.05, 0.19, 0.36, 0.48, 0.52, 0.48, 0.36, 0.19, 0.05, 0.0], "K in each stretch between images, µΩ·cm": [-31, -56, -83, -99, -105, -105, -100, -83, -56, -31], "its nearest atoms in r²SCAN, Å": {"at the start": ["3 Au at 2.85", "1 Au at 2.86", "2 Au at 2.90", "4 Au at 2.94", "1 Au at 2.98"], "at the top": ["4 Au at 2.69", "4 Au at 3.10"]}, "the whole defect's resistivity, µΩ·cm per at.%": {"by our script, with Ziman's formula, along the jump": {"at the start": 2.02, "at the middle image": 3.43}, "at the start, as a mean over directions": {"by that formula": 2.04, "by the program's own solver, in r²SCAN": 1.96}}}, "series": ["The electrons' wind on the host atoms in conductors for wiring", "The electrons' wind on atoms that jump 2.92 Å into a vacancy of Au"], "structures, in r²SCAN": {"crystal": {"primitive vectors, Å": [[0.0, 2.0622, 2.0622], [2.0622, 0.0, 2.0622], [2.0622, 2.0622, 0.0]], "atoms, Å": ["Au 0 0 0"], "supercell, in primitive vectors": [[4, 0, 0], [0, 4, 0], [0, 0, 4]]}, "the jump's two sites, Å": [[0.0, 0.0, 0.0], [0.0, 2.0622, 2.0622]], "the atom and its nearest at the start, from its first site": ["Au 0 0.047 0.047", "Au 2.02 2.063 0.047", "Au 2.018 0.046 2.064", "Au -2.019 0.048 2.064", "Au -2.02 2.064 0.043", "Au -0.002 -2.041 2.065", "Au 0.001 2.064 -2.043", "Au 2.057 -2.051 0.005", "Au -2.058 0.005 -2.052", "Au 2.059 0.006 -2.05", "Au -2.059 -2.052 0.005", "Au 0 -2.061 -2.06", "Au -0.001 0.048 4.08", "Au 0.001 4.079 0.048", "Au 4.114 0.007 0.007", "Au -4.116 0.005 0.004", "Au -0.002 -4.121 0", "Au 0.002 0 -4.121"], "the atom and its nearest at the top, from its first site": ["Au 0 1.03 1.032", "Au 2.227 2.09 -0.031", "Au -2.228 -0.027 2.093", "Au 2.226 -0.033 2.094", "Au -2.225 2.094 -0.031", "Au -0.002 -1.919 1.973", "Au 0.001 3.981 0.089", "Au -0.005 0.089 3.985", "Au 0.005 1.974 -1.923", "Au -2.049 -2.003 0.005", "Au 2.049 4.065 2.057", "Au -2.047 0.007 -2.007", "Au 2.048 2.055 4.069", "Au -2.052 2.058 4.067", "Au -2.049 4.068 2.058", "Au 2.052 0.004 -2.004", "Au 2.049 -2.007 0.005", "Au 0 4.049 4.05", "Au 0.001 -1.987 -1.987"]}, "run_times": ["r²SCAN relaxation of the perfect crystal (1 atoms): 6 s on 8 vCPUs (AMD EPYC).", "r²SCAN relaxations and nudged elastic band in the DFT code (63 atoms): 1,772 s on 16 vCPUs (AMD EPYC).", "r²SCAN single points along a jump, with their models in local orbitals, in the DFT code (63 atoms): 1,709 s on 16 vCPUs (Intel Xeon Platinum 8488C).", "PBEsol stresses of the perfect crystal, for its volume, in the DFT code (1 atoms): 8 s on 8 vCPUs (AMD EPYC).", "PBEsol single points along a jump, with their models in local orbitals, in the DFT code (63 atoms): 792 s on 16 vCPUs (Intel Xeon).", "RPBE stresses of the perfect crystal, for its volume, in the DFT code (1 atoms): 7 s on 8 vCPUs (AMD EPYC).", "RPBE single points along a jump, with their models in local orbitals, in the DFT code (63 atoms): 1,354 s on 16 vCPUs (Intel Xeon).", "LAK stresses of the perfect crystal, for its volume, in the DFT code (1 atoms): 8 s on 8 vCPUs (AMD EPYC).", "LAK single points along a jump, with their models in local orbitals, in the DFT code (63 atoms): 3,084 s on 16 vCPUs (Intel Xeon).", "r²SCAN residual resistivity in the DFT code (63 atoms): 77 s on 16 vCPUs (AMD EPYC)."]}